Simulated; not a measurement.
{"formula": "BaF2", "space_group": "Fm-3m", "property": "point defect", "of": {"defect": "O on F's site"}, "method": {"name": "DD-RSH-CAM supercell at one k-point, with the atoms held where r²SCAN left them after a search in PBEsol, and corrected for its size", "program": "VASP 6.6.1, with our DFT code for the band gap and the permittivities, and pydefect 0.10.1 for the correction", "known_error": "Four deep acceptors' levels were 0.4 to 1.2 eV deeper than measured."}, "notes": ["Each charge's spin was chosen at a k-point that splits degenerate levels, and in PBEsol unless another came close there, so a higher one may be the true one. Only the nearest neighbours are listed, so longer bonds may be left out.", "The remaining notes are on the crystal's structure and ground state.", "The gap of a halide in r²SCAN is typically 25 to 35% too narrow, by our tests."], "caution": "Some of these results are doubtful; see the notes after them.", "structure": {"cell": {"a": 6.194}, "sites": [["Ba", "4a", 0, 0, 0], ["F", "8c", 0.25, 0.25, 0.25]], "relaxed_in": "r²SCAN", "starting_structure": "a measured one from the Crystallography Open Database"}, "values": {"host_band_gap_eV": 12.46, "stable_charges": [2, 1, 0, -1], "transition_levels": [{"charges": "+2/+1", "above_valence_band_eV": 2.82, "below_conduction_band_eV": 9.64}, {"charges": "+1/0", "above_valence_band_eV": 4.79, "below_conduction_band_eV": 7.68}, {"charges": "0/-1", "above_valence_band_eV": 7.82, "below_conduction_band_eV": 4.64}]}, "ground_state": {"method": "r²SCAN", "program": "our DFT code", "energy_above_hull_meV_per_atom": 0, "magnetic_order": "none"}, "notes_on_the_results": {"notes": ["Charges from +3 to −1 were calculated, in a supercell of 48 atoms whose images lie 10.7 Å apart. There, at one mean-value k-point, away from Γ, VASP relaxed 21 defect structures with PBEsol, and then, with r²SCAN, the best at each charge that the defect held. A relaxation stops, often at its first step in the second functional, once it is predicted to gain under 4 meV more in the first or 8 meV in the second, and that gain is counted. One that runs out of steps may have up to 50 meV left. The size correction (after Kumagai and Oba) uses a static permittivity of 7.7.", "VASP then ran DD-RSH-CAM on five of the defect's structures and on the perfect cell, with the atoms held. Those are the states that were stable in r²SCAN or might become so, and the hybrid hasn't tested any other charge. The valence-band top is the perfect cell's highest level, moved by r²SCAN's step from its k-point to the true top, and the gap of 12.5 eV is DD-RSH-CAM's by our DFT code. DD-RSH-CAM's share of exact exchange falls from 100% at short range to 44% at long range, which is the inverse of the crystal's electronic permittivity, and is half way between at 0.3 Å.", "As the Fermi level rises through the gap, the defect's charge goes from +2 to +1, then 0, then −1. (+2/+1) lies 2.82 eV above the valence-band top and 9.64 eV below the conduction-band bottom. (+1/0) lies 4.79 eV above the valence-band top and 7.68 eV below the conduction-band bottom. (0/−1) lies 7.82 eV above the valence-band top and 4.64 eV below the conduction-band bottom.", "Counting from the valence-band top, the study from r²SCAN's energies, in HSE06's gap of 8.8 eV, has (+3/+2) at 0.54 eV; (+2/+1) at 0.75 eV; (+1/0) at 1.91 eV; (0/−1) at 4.46 eV. That puts (+3/+2) 8.22 eV, (+2/+1) 8.02 eV, (+1/0) 6.86 eV and (0/−1) 4.30 eV below HSE06's conduction-band bottom.", "At a charge of −1, it has 4 Ba at 2.56 Å and 6 F at 3.19 Å, where F had 4 Ba at 2.68 Å and 6 F at 3.10 Å. At a charge of 0, with one unpaired electron and 97% of the atoms' spin on one O, it has 4 Ba at 2.72 Å and 6 F at 3.02 to 3.13 Å, where F had 4 Ba at 2.68 Å and 6 F at 3.10 Å. At a charge of +1, with two unpaired electrons and 90% of the atoms' spin on one O, it has 5 F at 2.12 to 3.04 Å and 2 Ba at 2.77 Å, where F had 4 Ba at 2.68 Å and 6 F at 3.10 Å (of which 2 Ba are now 3.10 Å away and 1 F is now 3.43 Å away), and lies 0.5 Å off the site. At a charge of +2, with one unpaired electron and 97% of the atoms' spin on one O, it has 5 F at 1.41 to 3.07 Å and 2 Ba at 2.84 Å, where F had 4 Ba at 2.68 Å and 6 F at 3.10 Å (of which 2 Ba are now 3.24 Å away and 1 F is now 3.60 Å away), and lies 0.7 Å off the site, and one F atom has moved 1.0 Å towards the defect's site.", "At a charge of +2, DD-RSH-CAM leaves a force of 3.1 eV/Å, net of any in the perfect cell, on an atom, so that state might gain up to some tenths of an eV by relaxing.", "In r²SCAN another spin lay about as low at a charge of +1. The hybrid wasn't run with that spin, so such a charge may be more stable than it seems here.", "In the study in r²SCAN, the last hole at a charge of +2 is bound hardly more deeply, if at all, than one that traps itself in the perfect crystal, which gains 1.61 eV with its self-interaction avoided. So it may belong or pass to the host, and that charge may not be stable. In our tests on seven alkali halides, DD-RSH-CAM's gap was within 0.45 eV of the measured one in five, and 0.8 and 1.3 eV too wide in the two fluorides. So this gap may be too wide, and levels may lie nearer one edge or both than is given."]}, "run_times": {"this_property": ["Our DFT code, r²SCAN DFPT permittivity and Born charges with their ground state (3 atoms, 6×6×6 k-mesh, further k-points of its own for the field's response): 5 s on 4 vCPUs (AMD EPYC).", "Our DFT code, RPA@r²SCAN dielectric matrix at one q-point with its ground state (3 atoms, 2×2×2 k-mesh, 533 empty bands, 150 eV screening cutoff): 3 s on 4 vCPUs (AMD EPYC).", "Our DFT code, DD-RSH-CAM single point (3 atoms, 5×5×5 k-mesh): 5 s on 16 vCPUs (AMD EPYC).", "Our DFT code, DD-RSH-CAM's screened stand-in single point with band energies (3 atoms, 5×5×5 k-mesh, bands at 2 k-points): 11 s on 16 vCPUs (AMD EPYC).", "Our DFT code, r²SCAN single point (3 atoms, 6×6×6 k-mesh): 4 s on 4 vCPUs (AMD EPYC).", "Our DFT code, HSE06 single point with band energies (3 atoms, 5×5×5 k-mesh, bands at 2 k-points): 8 s on 16 vCPUs (AMD EPYC).", "Our DFT code, r²SCAN single point with band energies (3 atoms, 7×7×7 k-mesh, bands at 4 k-points): 4 s on 4 vCPUs (AMD EPYC).", "Our DFT code, r²SCAN DFPT Γ-point phonons, permittivity and Born charges with their ground state (3 atoms, 6×6×6 k-mesh, further k-points of its own for the field's response): 9 s on 4 vCPUs (AMD EPYC).", "pydefect, finite-size charge corrections, 27 runs: 2 to 4 s each on 4 vCPUs, summing to 65 s.", "Its runs, timed or not, include those on the perfect crystal, and the semilocal search for the defect's structures."]}}